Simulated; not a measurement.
{"formula": "SbAs3", "space_group": "R-3m", "property": "optical response and colour of a metal", "method": {"name": "r²SCAN+rVV10", "program": "dft", "known_error": "In our tests on 21 metals, its reflectance near 633 nm missed the measured one by 4 percentage points in the median, but by 19 to 28 in copper, TiN and AuAl₂, and in an earlier test by 38 in VN."}, "notes": ["The spectrum is that of independent particles, without local fields or spin–orbit coupling. The free electrons' damping isn't calculated, but taken as 0.1 eV. The transitions between bands are smeared by 0.1 eV, and their lifetimes, which would smooth peaks and dips, are left out.", "A reflectance is a flat surface's at normal incidence, and the colour is that of its mirror reflection in daylight. They and ε are means over polarisations. The film is free-standing and has that mean ε, and the sunlight is AM1.5G. The sphere is far smaller than the wavelength, and a value for a range is a mean over photon energy. The dip is the lowest clear local minimum from 390 to 750 nm, and its place is only rough.", "Local fields would change ε most for light polarised perpendicular to its layers.", "The lowest plasmon is taken as the first energy at which ε₁ rises through zero with an ε₂ under 2, or under 5 if that zero is sharp. The strongest peak of energy loss can lie far higher. Over 8 eV ε₁ often grazes zero, so the plasmon can be many eV wide, and another zero could have counted. Its energy hasn't been tested against measurement."], "values": {"unscreened_plasma_energy_of_free_electrons_eV": 2.31, "polarisation_of_plasmon_and_onset": "none, as they are those of the mean ε", "lowest_plasmon_eV": 18.05, "interband_onset_eV": null, "reflectance_percent": {"450 nm": 52, "550 nm": 52, "633 nm": 53, "650 nm": 54}, "permittivity_at_633_nm": {"ε1": 5.4, "ε2": 24}, "dip_in_reflectance": {"wavelength_nm": 520, "reflectance_percent": 51}, "interband_ε2": {"0.5 eV": 42, "0.75 eV": 38, "1 eV": 32, "1.25 eV": 31, "1.5 eV": 30, "2 eV": 24, "3 eV": 23, "5 eV": 8.2}, "colour_CIELAB": {"L*": 77, "a*": 2, "b*": 0, "C*": 2}, "sunlight_absorbed_by_an_opaque_piece_percent": 45, "daylight_through_a_10_nm_film_percent": 20, "width_of_hyperbolic_range_eV": 0.0, "absorption_of_a_small_sphere_in_water_um2_per_um3": {"400 to 700 nm": 10, "700 to 1350 nm": 3.9}, "mean_interband_ε2_from_800_to_2500_nm": 34}, "structure": {"cell": {"a": 7.754, "c": 11.316}, "sites": [["Sb", "6c", 0, 0, 0.2434], ["As", "18h", 0.1624, 0.8376, 0.554]], "relaxed_in": "r²SCAN+rVV10", "starting_structure": "a calculated one from the Alexandria database"}, "ground_state": {"method": "r²SCAN+rVV10", "program": "dft", "energy_above_hull_meV_per_atom": 15, "magnetic_order": "none"}, "notes_on_the_results": {"notes": ["The mean ε₁ first rises through zero at 0.31 eV, but with an ε₂ of 63 that is too damped to count as a plasmon. The lowest zero that is sharp, or has little loss, is the plasmon at 18.05 eV. By axis, the lowest plasmons are: none under 8 eV (a zero at 0.32 eV is too damped) across c and 7.76 eV (a zero at 0.30 eV is too damped) along c.", "The mean ε₂ of the transitions between bands is already over 1 at 0.3 eV, the lowest energy that is looked at, so no onset is given. A clear window, in which it stays under 1 just above the plasmon, is looked for only where the plasmon lies under 5 eV.", "At 633 nm, depending on the polarisation, it reflects 56% across c and 48% along c, a contrast of 8 points.", "The absorption of a small sphere of it in water has no strong, clear peak between 0.5 and 5 eV, but rises to 63 μm² per μm³ by 5 eV. The sphere's plasmon needs ε₁ near −3.5 and a small ε₂.", "From 3.06 eV to 3.37 eV, ε₁ is negative for one polarisation and positive for another, and that is the widest of several such stretches. But to count as hyperbolic it has to be larger in size than ε₂ in both, and no such range is 0.05 eV wide. Within that stretch it comes nearest at 3.26 eV, where ε is −2.8 + 23i across c and 3.3 + 27i along c."]}, "run_times": {"this_property": ["r²SCAN+rVV10 single point with independent-particle optics (8 atoms, 400 k-points, 119 bands, k·p interpolation between the k-points): 92 s on 4 vCPUs (AMD EPYC)."]}}